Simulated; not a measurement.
{"material": "amorphous Y₀.₉Zn₀.₁O₁.₄₅ on GaN", "family": "amorphous insulators on GaN and silicon carbide", "design": {"channel": "GaN", "host": "Y", "guest": "Zn", "share": 0.1, "nitrogen": 0}, "what": "one cell of amorphous Y₀.₉Zn₀.₁O₁.₄₅", "formula": "Y36Zn4O58", "method": "Quenched from the melt with the learned potential PET-MAD, which also gave the vibrations, and relaxed with its cell in r²SCAN (our DFT code). The gap with vibrations is from one snapshot, so its difference from the gap at rest is noisy. A gap is at Γ. It passes over one filled level for every 20 anions, and up to as many empty ones that are spread over fewer than ten atoms. The optical permittivity is from r²SCAN in VASP.", "check_against_measurements": {"summary": "Barriers for holes were compared with 18 photoemission values from three groups, mostly of simple oxides on GaN. A change of insulator within one group's values was 0.63 eV off, against 1.03 eV for predicting no change, but among the metal oxides alone it was hardly better than predicting no change. Barriers for electrons failed the same check (1.6 eV off, no better than no change), and oxynitrides, the interface's own dipole and the other properties are unchecked.", "properties": {"barrier for holes": {"bar": "missed, with an error in a change of 0.63 eV, where 0.5 was allowed and predicting no change gives 1.03", "least_change_taken_as_resolved": "0.65 eV"}}, "failed": {"barrier for electrons": "an error in a change of 1.63 eV, against a bar of 0.50 and 1.60 for predicting no change"}}, "known_limit": "Against 12 measured cases on GaN and SiC, ten of this method's conduction edges were within about 0.8 eV, as often high as low. MgO's was about 3 eV too low, and that of an oxide of Al and Ti 1.5 eV too high. So a change in the barrier for electrons between insulators was no better than predicting none.", "caveats": ["By our own rule, a cell is partly crystallised if its cations' strongest Bragg peak is over half a perfect crystal's. Glassy ones have 0.15 to 0.4 of it, and some lie between.", "The hybrid's gaps of these glasses can miss those of real films by about 2 eV either way. Silica's is 9.9 eV against a measured 8.9 (Afanas'ev and Stesmans, 2000), and MgO's barriers on GaN are 2.3 eV for holes and 0.1 for electrons, against a measured 1.2 and 2.8 (Supardan and colleagues, 2019)."], "quench_ps": 14.1, "partly_crystallised": false, "density_g_cm3": 5.023, "optical_permittivity_zz": 3.795, "gap_ev": {"r2scan": 3.901, "hse06": 4.912, "dielectric_dependent_pbe0": 5.767, "dielectric_dependent_pbe0_with_vibrations": 5.504}, "cations": {"Y": {"anions_around": 6.111, "median_bond_angstrom": 2.289}, "Zn": {"anions_around": 4.25, "median_bond_angstrom": 2.018}}, "largest_force_left_ev_angstrom": 0.035, "structure_from_learned_potential": {"lattice_angstrom": [[11.329, 0.0, 0.0], [0.0, 11.329, 0.0], [0.0, 0.0, 11.329]], "sites_fractional": [["O", 0.726, 0.6024, 0.016], ["Y", 0.127, 0.4222, 0.5956], ["Y", 0.6946, 0.7055, 0.3673], ["Y", 0.2965, 0.0847, 0.1249], ["O", 0.2746, 0.346, 0.6891], ["O", 0.8755, 0.0256, 0.6874], ["Y", 0.373, 0.7652, 0.2776], ["Y", 0.0865, 0.8166, 0.064], ["Y", 0.732, 0.9266, 0.5813], ["Y", 0.9508, 0.1746, 0.5733], ["O", 0.7476, 0.5378, 0.7459], ["O", 0.2736, 0.3653, 0.4533], ["Y", 0.2059, 0.2069, 0.8049], ["Y", 0.8732, 0.3844, 0.7821], ["O", 0.3957, 0.1258, 0.444], ["O", 0.8257, 0.614, 0.2381], ["O", 0.9787, 0.6606, 0.0011], ["O", 0.5272, 0.3722, 0.4559], ["Y", 0.518, 0.9922, 0.3821], ["O", 0.5358, 0.6181, 0.3063], ["Y", 0.4027, 0.2604, 0.5784], ["Y", 0.8666, 0.6598, 0.6301], ["O", 0.3762, 0.8774, 0.4408], ["O", 0.0084, 0.42, 0.2112], ["O", 0.8109, 0.3063, 0.3126], ["Y", 0.8977, 0.5027, 0.0796], ["O", 0.7892, 0.2957, 0.6305], ["O", 0.9881, 0.5199, 0.7143], ["O", 0.0346, 0.284, 0.7269], ["Y", 0.7578, 0.9662, 0.8488], ["O", 0.3562, 0.2554, 0.1946], ["O", 0.8374, 0.8119, 0.4672], ["Y", 0.334, 0.668, 0.0153], ["O", 0.468, 0.7955, 0.7808], ["O", 0.1171, 0.8635, 0.4141], ["O", 0.2534, 0.8635, 0.6448], ["Y", 0.1038, 0.6313, 0.8255], ["O", 0.3657, 0.5205, 0.1629], ["O", 0.6389, 0.0996, 0.2211], ["O", 0.945, 0.0793, 0.3955], ["Zn", 0.0682, 0.9779, 0.294], ["Y", 0.5671, 0.5475, 0.1167], ["O", 0.3232, 0.6464, 0.4419], ["Zn", 0.671, 0.1772, 0.6289], ["O", 0.9441, 0.8565, 0.2178], ["Y", 0.0187, 0.0967, 0.0031], ["O", 0.2327, 0.5187, 0.926], ["O", 0.1628, 0.2249, 0.0138], ["Y", 0.7376, 0.2303, 0.0821], ["O", 0.5918, 0.8284, 0.4899], ["O", 0.6793, 0.8384, 0.9653], ["Y", 0.5062, 0.1632, 0.8475], ["O", 0.7592, 0.5592, 0.4882], ["O", 0.4154, 0.9606, 0.2202], ["O", 0.8588, 0.34, 0.972], ["O", 0.5059, 0.5762, 0.6638], ["O", 0.1144, 0.0812, 0.62], ["O", 0.3618, 0.1091, 0.7244], ["Y", 0.2384, 0.0021, 0.4964], ["O", 0.0102, 0.3329, 0.4636], ["O", 0.6901, 0.8563, 0.2286], ["O", 0.6267, 0.0436, 0.7194], ["O", 0.4801, 0.7536, 0.1044], ["O", 0.7508, 0.7962, 0.725], ["Y", 0.6261, 0.6762, 0.8407], ["Y", 0.9022, 0.4802, 0.3723], ["Y", 0.3765, 0.4809, 0.7877], ["Y", 0.2829, 0.3741, 0.0574], ["O", 0.378, 0.304, 0.906], ["Y", 0.1641, 0.7169, 0.5399], ["Y", 0.6412, 0.4531, 0.6049], ["O", 0.1236, 0.9965, 0.1235], ["Y", 0.6308, 0.2675, 0.3296], ["O", 0.2286, 0.5857, 0.6781], ["Y", 0.5572, 0.9366, 0.0851], ["O", 0.4141, 0.0266, 0.972], ["Y", 0.0036, 0.239, 0.2864], ["Zn", 0.9719, 0.7672, 0.3693], ["O", 0.2082, 0.7822, 0.9097], ["Y", 0.0431, 0.9395, 0.7375], ["O", 0.8936, 0.1281, 0.1504], ["O", 0.9343, 0.9312, 0.9345], ["O", 0.4858, 0.5639, 0.932], ["O", 0.5481, 0.2986, 0.701], ["O", 0.2261, 0.7423, 0.1624], ["O", 0.1528, 0.0293, 0.8655], ["Y", 0.8067, 0.7635, 0.0892], ["O", 0.6782, 0.0903, 0.4637], ["O", 0.6654, 0.1048, 0.9591], ["O", 0.6205, 0.3649, 0.158], ["Y", 0.3929, 0.4902, 0.3592], ["Y", 0.3277, 0.9228, 0.8175], ["Y", 0.4383, 0.7512, 0.5918], ["O", 0.1719, 0.1191, 0.3204], ["Zn", 0.289, 0.237, 0.3462], ["O", 0.0278, 0.7561, 0.6888], ["O", 0.0124, 0.6169, 0.4656], ["Y", 0.8055, 0.0092, 0.2859]]}, "structure_after_r2scan": {"lattice_angstrom": [[11.479, 0.312, 0.183], [0.312, 11.221, 0.121], [0.183, 0.121, 11.28]], "sites_fractional": [["O", 0.7274, 0.5952, 0.0167], ["Y", 0.1281, 0.42, 0.5946], ["Y", 0.6906, 0.7055, 0.3713], ["Y", 0.2852, 0.0849, 0.1227], ["O", 0.2775, 0.3484, 0.6895], ["O", 0.8736, 0.0217, 0.684], ["Y", 0.3709, 0.7645, 0.2672], ["Y", 0.08, 0.8249, 0.0582], ["Y", 0.7291, 0.928, 0.5824], ["Y", 0.9524, 0.1719, 0.5698], ["O", 0.746, 0.5348, 0.7472], ["O", 0.2792, 0.3658, 0.4532], ["Y", 0.2105, 0.22, 0.8176], ["Y", 0.8757, 0.3796, 0.7837], ["O", 0.3903, 0.1214, 0.4455], ["O", 0.8222, 0.6081, 0.238], ["O", 0.9761, 0.6576, 0.0059], ["O", 0.5333, 0.3703, 0.4615], ["Y", 0.5196, 0.9912, 0.3753], ["O", 0.5368, 0.6225, 0.3088], ["Y", 0.4062, 0.2561, 0.5773], ["Y", 0.8686, 0.6574, 0.6343], ["O", 0.3833, 0.8734, 0.43], ["O", 0.0076, 0.4162, 0.2083], ["O", 0.8224, 0.3136, 0.3443], ["Y", 0.8931, 0.4921, 0.078], ["O", 0.7901, 0.2927, 0.6396], ["O", 0.9881, 0.5189, 0.7239], ["O", 0.0387, 0.279, 0.7258], ["Y", 0.7623, 0.9644, 0.8482], ["O", 0.3492, 0.2494, 0.187], ["O", 0.8322, 0.8206, 0.4522], ["Y", 0.3452, 0.6892, 0.9858], ["O", 0.4484, 0.7801, 0.8038], ["O", 0.1239, 0.8562, 0.4016], ["O", 0.2599, 0.8598, 0.6377], ["Y", 0.1015, 0.632, 0.8281], ["O", 0.3702, 0.5213, 0.1719], ["O", 0.6462, 0.1041, 0.228], ["O", 0.9446, 0.073, 0.3918], ["Zn", 0.0697, 0.9782, 0.2906], ["Y", 0.5638, 0.5475, 0.1185], ["O", 0.3236, 0.6496, 0.443], ["Zn", 0.6718, 0.1797, 0.6346], ["O", 0.9401, 0.8486, 0.2123], ["Y", 0.01, 0.1199, 0.998], ["O", 0.2431, 0.5334, 0.9272], ["O", 0.1571, 0.2386, 0.018], ["Y", 0.7269, 0.2194, 0.0788], ["O", 0.592, 0.8308, 0.5011], ["O", 0.6856, 0.8338, 0.9645], ["Y", 0.5012, 0.1588, 0.8496], ["O", 0.7645, 0.5629, 0.4945], ["O", 0.4158, 0.9631, 0.2155], ["O", 0.8681, 0.3183, 0.9719], ["O", 0.5032, 0.5747, 0.6573], ["O", 0.1085, 0.0668, 0.6091], ["O", 0.3622, 0.1121, 0.7267], ["Y", 0.2381, 0.9985, 0.4835], ["O", 0.0219, 0.3296, 0.4638], ["O", 0.6829, 0.8565, 0.23], ["O", 0.6259, 0.0431, 0.7247], ["O", 0.485, 0.7497, 0.0947], ["O", 0.7495, 0.794, 0.7271], ["Y", 0.6295, 0.6742, 0.8485], ["Y", 0.9098, 0.4825, 0.3754], ["Y", 0.3811, 0.4777, 0.7854], ["Y", 0.2806, 0.3862, 0.0649], ["O", 0.3726, 0.3052, 0.9098], ["Y", 0.1629, 0.7158, 0.5424], ["Y", 0.6452, 0.4525, 0.607], ["O", 0.1104, 0.0063, 0.1217], ["Y", 0.6501, 0.267, 0.3426], ["O", 0.2252, 0.5829, 0.6779], ["Y", 0.5543, 0.9341, 0.0785], ["O", 0.4063, 0.0219, 0.9671], ["Y", 0.0008, 0.2345, 0.2845], ["Zn", 0.9765, 0.7684, 0.3696], ["O", 0.1899, 0.7939, 0.8919], ["Y", 0.0451, 0.9407, 0.7443], ["O", 0.8858, 0.1316, 0.1548], ["O", 0.937, 0.9488, 0.9319], ["O", 0.4926, 0.5534, 0.9315], ["O", 0.5433, 0.301, 0.7046], ["O", 0.2359, 0.7611, 0.1384], ["O", 0.1509, 0.0432, 0.8646], ["Y", 0.8061, 0.7546, 0.094], ["O", 0.6712, 0.0942, 0.4695], ["O", 0.6535, 0.0959, 0.9631], ["O", 0.6358, 0.3661, 0.168], ["Y", 0.3994, 0.4916, 0.3653], ["Y", 0.3198, 0.9327, 0.8106], ["Y", 0.4335, 0.7505, 0.5892], ["O", 0.1747, 0.1185, 0.3167], ["Zn", 0.2879, 0.2376, 0.3445], ["O", 0.0232, 0.7593, 0.6878], ["O", 0.0158, 0.6152, 0.4703], ["Y", 0.8095, 0.9975, 0.2875]]}, "run_times": ["r²SCAN and HSE06 on the channel's crystal in our DFT code (4 atoms): 11 s on 16 vCPUs (Intel Xeon).", "melt, quench and vibrations of the glass with PET-MAD, 6 runs (98 atoms): 1,544 to 2,130 s each on 4 vCPUs (AMD EPYC).", "r²SCAN relaxation of the glass in our DFT code, 6 runs (98 atoms): 142 to 667 s each on 16 vCPUs (Intel Xeon).", "levels of the glass in our DFT code, once with HSE06 and twice with dielectric-dependent PBE0, 6 runs (98 atoms): 354 to 741 s each on 16 vCPUs (Intel Xeon).", "melt and quench of the insulator on the channel with PET-MAD, 10 runs (280 atoms): 936 to 2,673 s each on 16 vCPUs (AMD EPYC, Intel Xeon).", "r²SCAN relaxation of the stack in our DFT code, 10 runs (370 atoms): 285 to 1,100 s each on 16 vCPUs (Intel Xeon)."]}